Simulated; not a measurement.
{"formula": "Ca2SeBr2", "space_group": "P-3m1", "property": "Bader charges", "method": {"name": "r²SCAN+rVV10, with Bader's analysis of the density", "program": "our DFT code", "known_error": "In our tests on over 100 crystals, our DFT code's and VASP's mean charges of an element differed by 0.01 e in the median, and by about 0.3 e at most, in perchlorates, where our DFT code's match a calculation with all the electrons."}, "notes": ["A Bader charge is not an oxidation state: in a salt it's usually smaller, and in an alloy it also counts how the atoms share the space.", "Our own script averages the atoms' charges, and gives any maximum of the density on a bond between two like atoms of a non-metal or metalloid to those atoms.", "The remaining notes are on the crystal's structure and ground state.", "The gap in r²SCAN+rVV10 is typically 20 to 30% too narrow, by our tests."], "structure": {"cell": {"a": 4.202, "c": 9.659}, "sites": [["Ca", "2d", "1/3", "2/3", 0.1768], ["Se", "1a", 0, 0, 0], ["Br", "2d", "1/3", "2/3", 0.6618]], "relaxed_in": "r²SCAN+rVV10", "starting_structure": "a calculated one from the Alexandria database"}, "values": {"mean_charges_e": {"Ca": 1.53, "Se": -1.5, "Br": -0.78}, "mean_basin_volumes_Å3": {"Ca": 13.7, "Se": 38.0, "Br": 40.6}}, "ground_state": {"method": "r²SCAN+rVV10", "program": "our DFT code", "energy_above_hull_meV_per_atom": 2, "magnetic_order": "none"}, "notes_on_the_results": {"notes": ["The remaining notes are on the crystal's structure and ground state.", "The crystal's relaxation began in space group C2/m with 5 atoms in the primitive cell, and ended within 0.03 Å of the higher symmetry of space group P-3m1."]}, "run_times": {"this_property": ["Our DFT code, r²SCAN+rVV10 single point with Bader charges (5 atoms, 243 k-points): 22 s on 4 vCPUs (Intel Xeon)."]}}